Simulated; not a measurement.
{"material": "amorphous Ti₀.₈Sc₀.₂O₁.₉ on 4H-SiC", "family": "amorphous insulators on GaN and silicon carbide", "design": {"channel": "4H-SiC", "host": "Ti", "guest": "Sc", "share": 0.2, "nitrogen": 0}, "what": "one cell of amorphous Ti₀.₈Sc₀.₂O₁.₉", "formula": "Sc8Ti32O76", "method": "Quenched from the melt with the learned potential PET-MAD, which also gave the vibrations, and relaxed with its cell in r²SCAN (our DFT code). The gap with vibrations is from one snapshot, so its difference from the gap at rest is noisy. A gap is at Γ. It passes over one filled level for every 20 anions, and up to as many empty ones that are spread over fewer than ten atoms. The number of empty levels that are passed over is 0 in r²SCAN, 0 in HSE06, and in dielectric-dependent PBE0 0 at rest and 2 in the snapshot. So those four gaps may not all end on the same level. With no empty level passed over in each, and the same filled ones, the gaps would be 3.40, 4.59, 5.00 and 4.63 eV. Our DFT code is version 0.2.0, and VASP is version 6.6.1, in our patched build r10. PET-MAD gives forces in two ways, as the gradient of its energy and by a quicker direct prediction, which needn't agree with it. This cell was quenched with the gradient, and the glasses in the method's own check against measurements with the direct forces. The optical permittivity is from r²SCAN in VASP.", "check_against_measurements": {"summary": "Barriers for holes were compared with 18 photoemission values from three groups, mostly of simple oxides on GaN. A change of insulator within one group's values was 0.63 eV off, against 1.03 eV for predicting no change, but among the metal oxides alone it was hardly better than predicting no change. Barriers for electrons failed the same check (1.6 eV off, no better than no change), and oxynitrides, the interface's own dipole and the other properties are unchecked.", "properties": {"barrier for holes": {"bar": "missed, with an error in a change of 0.63 eV, where 0.5 was allowed and predicting no change gives 1.03", "least_change_taken_as_resolved": "0.65 eV"}}, "failed": {"barrier for electrons": "an error in a change of 1.63 eV, against a bar of 0.50 and 1.60 for predicting no change"}}, "known_limit": "Against 12 measured cases on GaN and SiC, ten of this method's conduction edges were within about 0.8 eV, as often high as low. MgO's was about 3 eV too low, and that of an oxide of Al and Ti 1.5 eV too high. So a change in the barrier for electrons between insulators was no better than predicting none.", "caveats": ["By our own rule, a cell is partly crystallised if its cations' strongest Bragg peak is over half a perfect crystal's. Glassy ones have 0.15 to 0.4 of it, and some lie between.", "The hybrid's gaps of these glasses can miss those of real films by about 2 eV either way. Silica's is 9.9 eV against a measured 8.9 (Afanas'ev and Stesmans, 2000), and MgO's barriers on GaN are 2.3 eV for holes and 0.1 for electrons, against a measured 1.2 and 2.8 (Supardan and colleagues, 2019)."], "quench_ps": 14.1, "partly_crystallised": false, "density_g_cm3": 3.441, "optical_permittivity_zz": 4.683, "gap_ev": {"r2scan": 3.397, "hse06": 4.588, "dielectric_dependent_pbe0": 5.003, "dielectric_dependent_pbe0_with_vibrations": 4.841}, "cations": {"Sc": {"anions_around": 6.5, "median_bond_angstrom": 2.167}, "Ti": {"anions_around": 5.344, "median_bond_angstrom": 1.91}}, "largest_force_left_ev_angstrom": 0.021, "structure_from_learned_potential": {"lattice_angstrom": [[11.477, 0.0, 0.0], [0.0, 11.477, 0.0], [0.0, 0.0, 11.477]], "sites_fractional": [["O", 0.1853, 0.5539, 0.9463], ["O", 0.1928, 0.0507, 0.4787], ["O", 0.7712, 0.5629, 0.2379], ["O", 0.0929, 0.8084, 0.0498], ["Ti", 0.0041, 0.0585, 0.7588], ["O", 0.932, 0.6911, 0.8141], ["O", 0.6089, 0.1201, 0.6613], ["Ti", 0.3625, 0.3132, 0.6754], ["Ti", 0.5674, 0.0367, 0.5114], ["Ti", 0.7402, 0.9322, 0.9718], ["O", 0.2977, 0.8823, 0.6715], ["Sc", 0.0223, 0.7203, 0.6555], ["Ti", 0.3797, 0.1351, 0.879], ["O", 0.6363, 0.5679, 0.8571], ["Ti", 0.2868, 0.5929, 0.8173], ["O", 0.9786, 0.1047, 0.4467], ["Ti", 0.7423, 0.1386, 0.7465], ["Ti", 0.9132, 0.6002, 0.1965], ["Ti", 0.2492, 0.5023, 0.5453], ["Ti", 0.6969, 0.5174, 0.3774], ["O", 0.3237, 0.8314, 0.4168], ["O", 0.8984, 0.0078, 0.2255], ["O", 0.2976, 0.4735, 0.7069], ["O", 0.6044, 0.4646, 0.5224], ["Ti", 0.9786, 0.8948, 0.1399], ["Ti", 0.6135, 0.3295, 0.607], ["O", 0.5283, 0.094, 0.359], ["O", 0.9689, 0.9206, 0.661], ["O", 0.1081, 0.5621, 0.5563], ["O", 0.5536, 0.8716, 0.4944], ["O", 0.1136, 0.8002, 0.5158], ["Sc", 0.8407, 0.2514, 0.4948], ["O", 0.0033, 0.4675, 0.1926], ["O", 0.4093, 0.2733, 0.3088], ["O", 0.6514, 0.2278, 0.4812], ["O", 0.4413, 0.3104, 0.5415], ["Ti", 0.5881, 0.7246, 0.8217], ["Ti", 0.5371, 0.4437, 0.8863], ["O", 0.4522, 0.8062, 0.2435], ["O", 0.9339, 0.7629, 0.2265], ["O", 0.6492, 0.7559, 0.6871], ["O", 0.7387, 0.9777, 0.5114], ["O", 0.4154, 0.6879, 0.7797], ["O", 0.6217, 0.9004, 0.0822], ["O", 0.377, 0.5903, 0.5135], ["Ti", 0.2422, 0.9065, 0.5287], ["O", 0.4727, 0.5842, 0.3048], ["O", 0.8827, 0.8878, 0.0174], ["O", 0.3882, 0.4851, 0.9125], ["O", 0.7191, 0.7592, 0.9155], ["O", 0.1077, 0.8853, 0.2976], ["O", 0.822, 0.4375, 0.4352], ["Ti", 0.2926, 0.8531, 0.2484], ["Ti", 0.6166, 0.2319, 0.3178], ["O", 0.5158, 0.3582, 0.7476], ["O", 0.6046, 0.3965, 0.3145], ["Ti", 0.016, 0.7752, 0.3792], ["O", 0.7608, 0.3131, 0.6523], ["O", 0.1026, 0.1423, 0.6697], ["O", 0.3035, 0.2527, 0.9359], ["O", 0.4061, 0.044, 0.5234], ["Sc", 0.2441, 0.3987, 0.0037], ["Ti", 0.1801, 0.9357, 0.9938], ["O", 0.9895, 0.6115, 0.3653], ["Sc", 0.4737, 0.7296, 0.4156], ["O", 0.1964, 0.2218, 0.365], ["O", 0.2235, 0.3236, 0.5794], ["O", 0.8624, 0.1162, 0.6323], ["O", 0.8925, 0.8314, 0.4578], ["O", 0.4986, 0.8531, 0.8952], ["O", 0.328, 0.902, 0.0936], ["O", 0.2668, 0.4464, 0.3883], ["O", 0.0821, 0.9837, 0.8719], ["O", 0.2955, 0.029, 0.2795], ["Ti", 0.2703, 0.3416, 0.2701], ["Ti", 0.8329, 0.1488, 0.1815], ["Ti", 0.1145, 0.2154, 0.5295], ["Ti", 0.4826, 0.8349, 0.0752], ["O", 0.2537, 0.6983, 0.2181], ["O", 0.857, 0.2881, 0.069], ["Sc", 0.0749, 0.6847, 0.9275], ["Ti", 0.8891, 0.316, 0.9101], ["O", 0.9887, 0.2032, 0.2218], ["Sc", 0.4575, 0.4421, 0.4145], ["O", 0.8947, 0.6161, 0.585], ["Ti", 0.9598, 0.5124, 0.4939], ["O", 0.577, 0.3576, 0.0074], ["O", 0.0435, 0.3495, 0.9651], ["O", 0.7242, 0.2481, 0.8709], ["Sc", 0.0978, 0.0744, 0.2946], ["Ti", 0.8199, 0.6202, 0.899], ["O", 0.7456, 0.9995, 0.8236], ["Ti", 0.3515, 0.1205, 0.3892], ["O", 0.2442, 0.7827, 0.9055], ["O", 0.1782, 0.3018, 0.1432], ["O", 0.5245, 0.1216, 0.9469], ["O", 0.8466, 0.4629, 0.8679], ["O", 0.1062, 0.0154, 0.1118], ["O", 0.7641, 0.082, 0.0388], ["O", 0.0017, 0.334, 0.5168], ["Ti", 0.0154, 0.3287, 0.1243], ["O", 0.3283, 0.4611, 0.154], ["O", 0.3661, 0.1675, 0.7248], ["O", 0.3078, 0.9946, 0.8912], ["Ti", 0.6408, 0.2059, 0.0048], ["Ti", 0.3525, 0.8455, 0.8166], ["Sc", 0.7109, 0.7967, 0.5295], ["O", 0.914, 0.6241, 0.0306], ["O", 0.6504, 0.1985, 0.1674], ["O", 0.6542, 0.669, 0.426], ["Ti", 0.3822, 0.6113, 0.1783], ["O", 0.4672, 0.6756, 0.0575], ["O", 0.9257, 0.179, 0.8321], ["O", 0.1527, 0.6631, 0.7551], ["O", 0.7839, 0.2038, 0.3263], ["Ti", 0.8974, 0.99, 0.5302]]}, "structure_after_r2scan": {"lattice_angstrom": [[11.357, 0.067, -0.044], [0.067, 11.173, 0.144], [-0.044, 0.144, 11.818]], "sites_fractional": [["O", 0.1784, 0.5499, 0.9381], ["O", 0.1925, 0.051, 0.475], ["O", 0.7705, 0.5613, 0.234], ["O", 0.0998, 0.8051, 0.0526], ["Ti", 0.0038, 0.0506, 0.7554], ["O", 0.9315, 0.6897, 0.8121], ["O", 0.6097, 0.1157, 0.6636], ["Ti", 0.3598, 0.3168, 0.6754], ["Ti", 0.5686, 0.0373, 0.5154], ["Ti", 0.7451, 0.9282, 0.9711], ["O", 0.2975, 0.8839, 0.6739], ["Sc", 0.019, 0.7208, 0.654], ["Ti", 0.3846, 0.1351, 0.883], ["O", 0.6389, 0.5682, 0.8562], ["Ti", 0.2858, 0.5943, 0.8173], ["O", 0.9761, 0.108, 0.4475], ["Ti", 0.7448, 0.1399, 0.7456], ["Ti", 0.913, 0.6003, 0.1887], ["Ti", 0.2436, 0.5075, 0.5447], ["Ti", 0.692, 0.5192, 0.3681], ["O", 0.3287, 0.8394, 0.414], ["O", 0.8997, 0.0049, 0.2244], ["O", 0.2957, 0.4792, 0.7036], ["O", 0.6002, 0.4642, 0.5147], ["Ti", 0.9856, 0.8942, 0.1403], ["Ti", 0.6092, 0.329, 0.6032], ["O", 0.5235, 0.0905, 0.3623], ["O", 0.9695, 0.9095, 0.6587], ["O", 0.097, 0.5622, 0.5669], ["O", 0.5559, 0.8695, 0.4996], ["O", 0.1197, 0.7986, 0.5122], ["Sc", 0.8359, 0.2491, 0.4936], ["O", 0.0135, 0.4713, 0.1906], ["O", 0.3994, 0.2787, 0.3154], ["O", 0.6468, 0.2227, 0.4811], ["O", 0.4375, 0.3081, 0.5445], ["Ti", 0.5892, 0.7288, 0.8173], ["Ti", 0.5371, 0.4426, 0.8807], ["O", 0.4562, 0.8133, 0.2419], ["O", 0.9439, 0.7575, 0.2265], ["O", 0.6548, 0.7587, 0.6877], ["O", 0.741, 0.9752, 0.5136], ["O", 0.4196, 0.6885, 0.7789], ["O", 0.6267, 0.8955, 0.0805], ["O", 0.3752, 0.5935, 0.5108], ["Ti", 0.2488, 0.9063, 0.5302], ["O", 0.4767, 0.5846, 0.308], ["O", 0.8862, 0.8808, 0.0221], ["O", 0.3863, 0.4829, 0.9114], ["O", 0.7205, 0.7606, 0.9135], ["O", 0.1094, 0.8889, 0.2941], ["O", 0.8167, 0.4372, 0.4335], ["Ti", 0.2968, 0.8628, 0.2487], ["Ti", 0.6172, 0.225, 0.3159], ["O", 0.5159, 0.3614, 0.7433], ["O", 0.6008, 0.3912, 0.3142], ["Ti", 0.0236, 0.7721, 0.3795], ["O", 0.7577, 0.3101, 0.6497], ["O", 0.1053, 0.1292, 0.6651], ["O", 0.3094, 0.2494, 0.9474], ["O", 0.4039, 0.047, 0.5261], ["Sc", 0.2436, 0.3977, 0.0092], ["Ti", 0.1807, 0.9376, 0.9954], ["O", 0.9887, 0.606, 0.3716], ["Sc", 0.4768, 0.7321, 0.4152], ["O", 0.1852, 0.2294, 0.37], ["O", 0.2197, 0.327, 0.5795], ["O", 0.8638, 0.1112, 0.6335], ["O", 0.8986, 0.8345, 0.4497], ["O", 0.5004, 0.8558, 0.8938], ["O", 0.3277, 0.9097, 0.0941], ["O", 0.2578, 0.4552, 0.3907], ["O", 0.0786, 0.9682, 0.8688], ["O", 0.2893, 0.0396, 0.2783], ["Ti", 0.2589, 0.3499, 0.2744], ["Ti", 0.8292, 0.1482, 0.1823], ["Ti", 0.1119, 0.2147, 0.5301], ["Ti", 0.4836, 0.8374, 0.0756], ["O", 0.2547, 0.704, 0.2253], ["O", 0.8549, 0.2903, 0.0677], ["Sc", 0.0763, 0.6928, 0.9216], ["Ti", 0.8935, 0.3107, 0.9104], ["O", 0.9826, 0.2066, 0.2255], ["Sc", 0.4517, 0.4391, 0.4145], ["O", 0.8798, 0.6292, 0.579], ["Ti", 0.9496, 0.5157, 0.4985], ["O", 0.5784, 0.3576, 0.002], ["O", 0.0483, 0.3424, 0.9703], ["O", 0.7281, 0.2449, 0.8713], ["Sc", 0.0949, 0.0786, 0.2967], ["Ti", 0.8205, 0.6184, 0.8968], ["O", 0.7601, 0.999, 0.8267], ["Ti", 0.348, 0.1233, 0.3919], ["O", 0.2526, 0.7752, 0.9099], ["O", 0.178, 0.2961, 0.1479], ["O", 0.533, 0.1135, 0.9465], ["O", 0.8526, 0.4587, 0.8622], ["O", 0.1036, 0.0203, 0.1051], ["O", 0.7694, 0.0812, 0.0399], ["O", 0.9948, 0.3336, 0.5227], ["Ti", 0.0141, 0.3291, 0.1233], ["O", 0.3213, 0.466, 0.1575], ["O", 0.3626, 0.1702, 0.7334], ["O", 0.3052, 0.996, 0.8918], ["Ti", 0.6458, 0.203, 0.0049], ["Ti", 0.3526, 0.8474, 0.8175], ["Sc", 0.7195, 0.7882, 0.5316], ["O", 0.9106, 0.6221, 0.0279], ["O", 0.6468, 0.1946, 0.1668], ["O", 0.6583, 0.672, 0.4208], ["Ti", 0.3825, 0.6152, 0.1844], ["O", 0.4655, 0.6758, 0.0631], ["O", 0.9342, 0.1809, 0.8243], ["O", 0.1536, 0.6735, 0.7546], ["O", 0.7806, 0.197, 0.3272], ["Ti", 0.9003, 0.987, 0.5304]]}, "run_times": ["r²SCAN and HSE06 on the channel's crystal in our DFT code (8 atoms): 8 s on 16 vCPUs (Intel Xeon).", "melt and quench of the insulator on the channel with PET-MAD, 10 runs (267 atoms): 1,107 to 2,271 s each on 16 vCPUs (AMD EPYC, Intel Xeon).", "r²SCAN relaxation of the stack in our DFT code, 10 runs (363 atoms): 186 to 449 s each on 16 vCPUs (Intel Xeon).", "melt, quench and vibrations of the glass with PET-MAD, on its energy's gradient, 6 runs (116 atoms): 4,211 to 4,891 s each on 4 vCPUs (AMD EPYC).", "r²SCAN relaxation of the glass in our DFT code, 6 runs (116 atoms): 177 to 601 s each on 16 vCPUs (AMD EPYC, Intel Xeon).", "levels of the glass in our DFT code, once with HSE06 and twice with dielectric-dependent PBE0, 6 runs (116 atoms): 321 to 1,067 s each on 16 vCPUs (AMD EPYC, Intel Xeon)."]}